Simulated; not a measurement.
{"formula": "YTaO4", "space_group": "I4_1/a", "property": "effective masses", "method": {"name": "r²SCAN without spin–orbit coupling or phonons, as the bare bands' conductivity masses, averaged over each edge's carriers at 300 K", "program": "The DFT code and BoltzTraP2 26.3.1", "known_error": "In our tests against HSE06 with spin–orbit coupling, r²SCAN's mean masses were 8% off for the electrons of 12 semiconductors and 13% off for the holes of nine, which were mostly too light."}, "notes": ["A carrier's mass is the harmonic mean over directions.", "The distance to the next band is the least at one k-point, among the states within 0.1 eV of the edge.", "Coordinates of k are in the reciprocal axes of the conventional cell.", "The remaining notes are on the crystal's structure and ground state.", "In a wide-gap oxide of Ti, V, Nb, Ta, Mo or W, the gap in r²SCAN is typically 0 to 15% below the measured edge of absorption, by our tests."], "caution": "The crystal's structure or ground state is in some doubt; see the notes after the results.", "structure": {"origin_choice": 2, "cell": {"a": 5.198, "c": 10.96}, "sites": [["Y", "4a", 0, 0.25, 0.125], ["Ta", "4b", 0, 0.25, 0.625], ["O", "16f", 0.1793, 0.0015, 0.7156]], "relaxed_in": "r²SCAN", "starting_structure": "a guess, made by putting other elements into another crystal's structure, and relaxing or resizing it with learned potentials"}, "values": {"electron_mass_mₑ": 2.6, "electron_masses_by_direction_mₑ": {"in the ab plane": 1.8, "along c": 26}, "electron_density_of_states_mass_mₑ": 8.3, "effective_density_of_conduction_states_at_300_K_per_cm3": 6e+20, "conduction_bottom_at": "near k = (0.42, 0.55, 0.08)", "distance_to_the_next_conduction_band_eV": 0.0, "hole_mass_mₑ": 2.8, "hole_masses_by_direction_mₑ": {"in the ab plane": 2.4, "along c": 4.1}, "hole_density_of_states_mass_mₑ": 5.4, "effective_density_of_valence_states_at_300_K_per_cm3": 3.1e+20, "valence_top_at": "zone-boundary point k = (0, 0, 1)", "distance_to_the_next_valence_band_eV": 0.0}, "ground_state": {"method": "r²SCAN", "program": "dft", "energy_above_hull_meV_per_atom": 15, "magnetic_order": "none"}, "notes_on_the_results": {"notes": ["Two bands meet at the valence top.", "The remaining notes are on the crystal's structure and ground state.", "The crystal lies 15 meV per atom above another structure of this formula, a measured one (COD 1535553) in space group P2/c."]}, "run_times": {"this_property": ["r²SCAN single point with band energies, 3 runs (12 atoms, 75 k-points): from 7 s (bands at 1 k-point) to 14 s (bands at 85 k-points) on 4 vCPUs (AMD EPYC), summing to 33 s.", "r²SCAN single point with band energies, 4 runs (12 atoms, 75 k-points): from 8 s (bands at 242 k-points) to 15 s (bands at 320 k-points) on 16 vCPUs (AMD EPYC), summing to 41 s.", "BoltzTraP2, band interpolation and Boltzmann transport (12 atoms, 6 bands, 642 irreducible k-points): 35 s on 4 vCPUs (Intel Xeon).", "Together these used 15 vCPU-minutes."]}}